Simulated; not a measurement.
{"formula": "Y5Ir2Zn", "space_group": "I4/mcm", "property": "relaxed structure and formation energy", "method": {"name": "r²SCAN", "program": "dft", "known_error": "On alloys and other crystals with few anions or none in our tests, it missed measured formation enthalpies by 0.05 eV per atom and volumes by 1.5% on average. Its competing phases and elements may have used any of our builds. Put on one zero, their energies agreed within 0.13 meV per atom in nine of ten, but about one magnetic run in fifty ended in another state."}, "notes": ["A learned potential took the relaxation's first steps, and DFT finished it. No distortion of lower symmetry was looked for, except any that an order of spins or orbitals brings, so the crystal may be unstable against one.", "The values with spin–orbit coupling rest on a further run, with no atom moved. All the others leave it out.", "The hull is built from a list of measured and predicted phases of these elements, in the same method. Most of those were relaxed by a learned potential and then loosely by DFT, which in a few left the potential's cell as it was.", "In our tests the cohesive energies of 22 transition metals missed by 0.4 eV per atom on average, and a compound carries its elements' errors in proportion.", "The states at the Fermi level are averaged over about 0.1 eV.", "A label such as Y1 counts that element's sites, in the structure's order.", "The formation energy is relative to hcp Y (ferromagnetic in r²SCAN, unlike the real metal; the moments lower that metal by about 40 meV per Y atom), fcc Ir and hcp Zn.", "Our list of phases has no other structure of this formula, so none was compared."], "structure": {"cell": {"a": 7.695, "c": 13.34}, "sites": [["Y", "4c", 0, 0, 0], ["Y", "16l", 0.1614, 0.6614, 0.1371], ["Ir", "8h", 0.3608, 0.8608, 0], ["Zn", "4a", 0, 0, 0.25]], "relaxed_in": "r²SCAN", "before_relaxation": {"source": "a calculated one from the Alexandria database", "space_group": "I4/mcm", "cell": {"a": 7.74, "c": 13.341}, "sites": [["Y", "4c", 0, 0, 0], ["Y", "16l", 0.1615, 0.6615, 0.1374], ["Ir", "8h", 0.361, 0.861, 0], ["Zn", "4a", 0, 0, 0.25]]}}, "values": {"formation_energy_eV_per_atom": -0.644, "energy_above_hull_meV_per_atom": 30, "cohesive_energy_eV_per_atom": 5.18, "band_gap_eV": 0.0, "states_at_fermi_level_per_eV_per_atom": 0.69, "unenhanced_sommerfeld_coefficient_mJ_per_K2_per_mol_of_atoms": 1.62, "density_g_per_cm3": 7.52, "volume_Å3_per_atom": 24.68, "magnetic_order": "none", "formation_energy_with_spin_orbit_eV_per_atom": -0.636, "band_gap_with_spin_orbit_eV": 0.0, "states_at_fermi_level_with_spin_orbit_per_eV_per_atom": 0.66, "dimensions_of_bonding": 3, "is_polar": false, "nearest_neighbours_Å": {"Y–Ir": 2.84, "Y–Zn": 3.26}, "neighbours": {"Y1": "4 Ir at 2.98 Å, 2 Zn at 3.34 Å and 8 Y at 3.42 Å", "Y2": "3 Ir (1 at 2.84 and 2 at 2.95 Å), 2 Zn at 3.26 Å and 5 Y at 3.42 to 3.66 Å", "Ir": "8 Y (2 at 2.84, 4 at 2.95 and 2 at 2.98 Å) and 1 Ir at 3.03 Å", "Zn": "10 Y (8 at 3.26 and 2 at 3.34 Å)"}, "lowest_mixture_of_other_formulas": [{"formula": "Y7Ir3", "space_group": "Pnma", "share_of_atoms": 0.729, "formation_energy_eV_per_atom": -0.713, "structure_is_by_analogy": true}, {"formula": "YZn2", "space_group": "Imma", "share_of_atoms": 0.188, "formation_energy_eV_per_atom": -0.453, "structure_is_by_analogy": true}, {"formula": "Y5Ir3", "space_group": "P4/ncc", "share_of_atoms": 0.083, "formation_energy_eV_per_atom": -0.832, "structure_is_from": "the Materials Project"}], "energy_above_that_mixture_meV_per_atom": 30}, "notes_on_the_results": {"notes": ["No lower state came from starting with parallel or opposed spins. The relaxation ended with a net 0.29 μB in its cell of 16 atoms, which counts as only a trace, so the final run had no spin."]}, "run_times": {"relaxation_and_ground_state": ["The learned potential PET-MAD, first guess at the structure, which DFT may not use (16 atoms): 9 s on 4 vCPUs (Intel Xeon).", "r²SCAN single point, 4 runs (16 atoms): from 27 s (128 k-points, light settings) to 58 s (245 k-points) on 4 vCPUs (Intel Xeon), summing to 2.7 min.", "r²SCAN single point, 8 runs (spin-polarised, light settings): from 9 s (16 atoms, 5×5×5 k-mesh) to 47 s (32 atoms, 64 k-points) on 16 vCPUs, summing to 3.2 min.", "r²SCAN relaxation (16 atoms, 5×5×5 k-mesh, spin-polarised, 5 steps): 22 s on 16 vCPUs (AMD EPYC).", "r²SCAN single point with band energies (16 atoms, 5×5×5 k-mesh, bands at 70 k-points): 9 s on 16 vCPUs (AMD EPYC).", "r²SCAN single point with density of states (16 atoms, 75 k-points, 600-point k-mesh for the density of states): 20 s on 16 vCPUs (Intel Xeon).", "r²SCAN+SOC single point with density of states (16 atoms, 75 k-points, 600-point k-mesh for the density of states): 30 s on 16 vCPUs (AMD EPYC).", "Together these used 85 vCPU-minutes."]}}